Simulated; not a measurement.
{"formula": "CaAl12", "space_group": "I4/mmm", "property": "optical response and colour of a metal", "method": {"name": "r²SCAN", "program": "dft", "known_error": "In our tests on 21 metals, its reflectance near 633 nm missed the measured one by 4 percentage points in the median, but by 19 to 28 in copper, TiN and AuAl₂, and in an earlier test by 38 in VN."}, "notes": ["The spectrum is that of independent particles, without local fields or spin–orbit coupling. The free electrons' damping isn't calculated, but taken as 0.1 eV. The transitions between bands are smeared by 0.1 eV, and their lifetimes, which would smooth peaks and dips, are left out.", "A reflectance is a flat surface's at normal incidence, and the colour is that of its mirror reflection in daylight. They and ε are means over polarisations. The film is free-standing and has that mean ε, and the sunlight is AM1.5G. The sphere is far smaller than the wavelength, and a value for a range is a mean over photon energy.", "The lowest plasmon is taken as the first energy at which ε₁ rises through zero with an ε₂ under 2, or under 5 if that zero is sharp. The strongest peak of energy loss can lie far higher. Over 8 eV ε₁ often grazes zero, so the plasmon can be many eV wide, and another zero could have counted. Its energy hasn't been tested against measurement."], "structure": {"cell": {"a": 9.274, "c": 5.332}, "sites": [["Ca", "2a", 0, 0, 0], ["Al", "8f", 0.25, 0.25, 0.25], ["Al", "8i", 0.3547, 0, 0], ["Al", "8j", 0.2788, 0.5, 0]], "relaxed_in": "r²SCAN", "starting_structure": "a calculated one from the Alexandria database"}, "values": {"unscreened_plasma_energy_of_free_electrons_eV": 7.63, "least_unscreened_plasma_energy_over_polarisations_eV": 7.48, "polarisation_of_plasmon_and_onset": "none, as they are those of the mean ε", "lowest_plasmon_eV": 14.95, "interband_onset_eV": null, "reflectance_percent": {"450 nm": 86, "550 nm": 86, "633 nm": 85, "650 nm": 85}, "permittivity_at_633_nm": {"ε1": -44, "ε2": 31}, "interband_ε2": {"0.5 eV": 188, "0.75 eV": 122, "1 eV": 81, "1.25 eV": 73, "1.5 eV": 49, "2 eV": 29, "3 eV": 8.5, "5 eV": 2.3}, "plasmonic_quality_−ε1/ε2_at_633_nm": 1.4, "colour_CIELAB": {"L*": 94, "a*": 0, "b*": 0, "C*": 0}, "sunlight_absorbed_by_an_opaque_piece_percent": 14, "daylight_through_a_10_nm_film_percent": 9, "width_of_hyperbolic_range_eV": 0.0, "absorption_of_a_small_sphere_in_water_um2_per_um3": {"400 to 700 nm": 4.2, "700 to 1350 nm": 1.3}, "mean_interband_ε2_from_800_to_2500_nm": 96}, "ground_state": {"method": "r²SCAN", "program": "dft", "energy_above_hull_meV_per_atom": 40, "magnetic_order": "none"}, "notes_on_the_results": {"notes": ["The free electrons' plasma energy is 7.63 eV (7.5 across c and 7.9 along c). With the transitions between bands, the lowest plasmon lies at 14.95 eV, where the mean ε₁ rises through zero and ε₂, with the free electrons' part, is 0.05.", "The mean ε₂ of the transitions between bands is already over 1 at 0.3 eV, the lowest energy that is looked at, so no onset is given. A clear window, in which it stays under 1 just above the plasmon, is looked for only where the plasmon lies under 5 eV.", "The absorption of a small sphere of it in water has no strong, clear peak between 0.5 and 5 eV, but rises to 51 μm² per μm³ by 5 eV. The sphere's plasmon needs ε₁ near −3.5 and a small ε₂."]}, "run_times": {"this_property": ["r²SCAN single point with independent-particle optics (13 atoms, 256 k-points, 128-point k-mesh for the optics, 99 bands, k·p interpolation between the k-points): 67 s on 4 vCPUs (AMD EPYC)."]}}